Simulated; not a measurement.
{"formula": "SrCa2Sn4", "space_group": "C2/c", "property": "plasma frequency and Fermi velocity", "method": {"name": "r²SCAN", "program": "The DFT code and BoltzTraP2 26.3.1", "known_error": "In our tests on 28 metals, its plasma frequencies missed the measured ones by 13% in the median and were mostly too high, most of all in the magnets Fe and FeSn, at 1.7 and 2.6 times the measured."}, "notes": ["BoltzTraP2 interpolated the bands from 139 irreducible k-points. The sums over the Fermi surface are at 300 K, without spin–orbit coupling. The plasma frequency is Drude's, unscreened. All electrons are taken to have one mean free path λ, which isn't calculated. Correlations that make electrons heavier are left out."], "caution": "Some of these results are doubtful; see the notes after them.", "values": {"plasma_frequency_eV": 1.09, "rms_fermi_velocity_1e5_m_per_s": 2.68, "resistivity_times_mean_free_path_1e-16_ohm_m2": 122, "lowest_plasma_frequency_eV": 1.03, "highest_plasma_frequency_eV": 1.17, "resistivity_times_mean_free_path_along_best_axis_1e-16_ohm_m2": 112, "resistivity_times_mean_free_path_along_worst_axis_1e-16_ohm_m2": 138}, "structure": {"cell": {"a": 18.434, "b": 6.472, "c": 7.253, "beta": 98.45}, "sites": [["Sr", "4e", 0, 0.2462, 0.25], ["Ca", "8f", 0.1944, 0.4248, 0.1546], ["Sn", "8f", 0.0791, 0.2566, 0.8131], ["Sn", "8f", 0.159, 0.0867, 0.5116]], "relaxed_in": "r²SCAN", "starting_structure": "a calculated one from the Alexandria database"}, "ground_state": {"method": "r²SCAN", "program": "dft", "energy_above_hull_meV_per_atom": 73, "magnetic_order": "none"}, "notes_on_the_results": {"notes": ["The plasma frequency is 1.17 eV at 22° from c, 1.07 along b and 1.03 at 8° from [101], with a root mean square of 1.09. On their own k-mesh, these sums have 0.19 states per eV and atom at the Fermi level.", "The resistivity times λ is 112 × 10⁻¹⁶ Ω m² at 29° from c, 121 along b and 138 at 15° from [101], with a harmonic mean of 122.", "In this method it has few carriers, whose number rests on a slight overlap of the bands, so these figures are only rough."]}, "run_times": {"this_property": ["r²SCAN single point with band energies, 3 runs (14 atoms, 120 k-points): from 14 s (bands at 139 k-points) to 26 s (bands at 320 k-points) on 16 vCPUs, summing to 62 s.", "BoltzTraP2, band interpolation and Boltzmann transport, 2 runs (14 atoms): 3 s (5 bands, 57 irreducible k-points) and 3 s (6 bands, 139 irreducible k-points) on 4 vCPUs (AMD EPYC).", "Together these used 17 vCPU-minutes."]}}